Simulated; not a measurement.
{"formula": "CsK2InBr6", "space_group": "R3", "property": "electric field gradients and quadrupole couplings", "method": {"name": "r²SCAN+rVV10", "program": "dft", "known_error": "In our tests on 74 crystals, 83 quadrupole couplings of various elements lay typically 10% from the measured ones, and within 25% four times in five, though small ones can be far off."}, "notes": ["The gradients are for atoms at rest. Vzz is the tensor's principal value of largest size. A coupling is the size of eQVzz/h, for the isotope's tabulated quadrupole moment Q (Stone, IAEA, INDC(NDS)-0833, 2021). A site's number counts its element's sites in the structure's order.", "Spin–orbit coupling is left out, which can move the gradients at and beside In. In our tests it moved some heavy elements' by next to nothing, and Bi's in Bi₂Se₃ by over half.", "The remaining notes are on the crystal's structure and ground state.", "The gap of a halide in r²SCAN+rVV10 is typically 25 to 35% too narrow, by our tests."], "values": {"sites": {"Cs": {"Vzz_1e21_V_per_m2": 3.93, "asymmetry": 0.0, "isotope": "133Cs", "quadrupole_coupling_size_MHz": 0.326, "highest_NQR_line_MHz": 0.07}, "K1": {"Vzz_1e21_V_per_m2": 1.5, "asymmetry": 0.0, "isotope": "39K", "quadrupole_coupling_size_MHz": 2.19, "highest_NQR_line_MHz": 1.1}, "K2": {"Vzz_1e21_V_per_m2": -0.009, "asymmetry": 0.0, "isotope": "39K", "quadrupole_coupling_size_MHz": 0.013, "highest_NQR_line_MHz": 0.006}, "In": {"Vzz_1e21_V_per_m2": -0.4, "asymmetry": 0.0, "isotope": "115In", "quadrupole_coupling_size_MHz": 7.52, "highest_NQR_line_MHz": 1.25}, "Br1": {"Vzz_1e21_V_per_m2": 26.3, "asymmetry": 0.15, "Vzz_axis": "towards a neighbouring In", "isotope": "79Br", "quadrupole_coupling_size_MHz": 196, "highest_NQR_line_MHz": 98.5}, "Br2": {"Vzz_1e21_V_per_m2": 23.6, "asymmetry": 0.14, "Vzz_axis": "towards a neighbouring In", "isotope": "79Br", "quadrupole_coupling_size_MHz": 176, "highest_NQR_line_MHz": 88.5}}}, "structure": {"cell": {"a": 8.061, "c": 20.679}, "sites": [["Cs", "3a", 0, 0, 0], ["K", "3a", 0, 0, 0.199], ["K", "3a", 0, 0, 0.7204], ["In", "3a", 0, 0, 0.5172], ["Br", "9b", 0.0647, 0.3806, 0.1111], ["Br", "9b", 0.079, 0.6878, 0.2637]], "relaxed_in": "r²SCAN+rVV10", "starting_structure": "a calculated one from the Alexandria database"}, "ground_state": {"method": "r²SCAN+rVV10", "program": "dft", "energy_above_hull_meV_per_atom": 69, "magnetic_order": "none"}, "notes_on_the_results": {"notes": ["By Löwdin's projections, Br1's p orbital along the axis of Vzz holds 1.66 electrons, and the two across it 1.93 each on average; Br2's p orbital along the axis of Vzz holds 1.67 electrons, and the two across it 1.91 each on average. These counts move charge from anions to cations, so they compare only between sites with like neighbours, and to about 0.03 electron. In our tests such counts followed large changes of a gradient, but not always those of about 10%."]}, "run_times": {"this_property": ["r²SCAN+rVV10 single point with electric field gradients (10 atoms, 100 k-points): 60 s on 4 vCPUs (Intel Xeon).", "r²SCAN+rVV10 single point (10 atoms, 100 k-points): 37 s on 4 vCPUs (Intel Xeon).", "Together these used 6.5 vCPU-minutes."]}}